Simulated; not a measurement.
{"formula": "Mg2PtZn", "space_group": "Cmcm", "property": "relaxed structure and formation energy", "method": {"name": "r²SCAN", "program": "our DFT code", "known_error": "On alloys and other crystals with few anions or none in our tests, it missed measured formation enthalpies by 0.05 eV per atom and volumes by 1.5% on average. Its competing phases and elements may have used one too. Put on one zero, their energies agreed within 0.13 meV per atom in nine of ten, but about one magnetic run in fifty ended in another state."}, "notes": ["A learned potential took the relaxation's first steps, and DFT finished it. No distortion of lower symmetry was looked for, except any that an order of spins or orbitals brings, so the crystal may be unstable against one.", "The values with spin–orbit coupling rest on a further run, with no atom moved. All the others leave it out. In our tests on six compounds, our DFT code and VASP differed by 0.01 eV per atom on average in the coupling's effect on the formation energy.", "The hull is built from a list of measured and predicted phases of these elements, in the same method. Most of those were relaxed by a learned potential and then loosely by DFT, which in a few left the potential's cell as it was.", "In our tests the cohesive energies of 22 transition metals missed by 0.4 eV per atom on average, and a compound carries its elements' errors in proportion.", "The states at the Fermi level are averaged over about 0.1 eV.", "The formation energy is relative to hcp Mg, fcc Pt and hcp Zn."], "values": {"formation_energy_eV_per_atom": -0.616, "energy_above_hull_meV_per_atom": 0, "cohesive_energy_eV_per_atom": 3.26, "band_gap_eV": 0.0, "states_at_fermi_level_per_eV_per_atom": 0.34, "unenhanced_sommerfeld_coefficient_mJ_per_K2_per_mol_of_atoms": 0.79, "density_g_per_cm3": 7.58, "volume_Å3_per_atom": 16.93, "magnetic_order": "none", "formation_energy_with_spin_orbit_eV_per_atom": -0.6, "band_gap_with_spin_orbit_eV": 0.0, "states_at_fermi_level_with_spin_orbit_per_eV_per_atom": 0.34, "dimensions_of_bonding": 3, "is_polar": false, "nearest_neighbours_Å": {"Zn–Zn": 2.48, "Pt–Zn": 2.53, "Mg–Pt": 2.67}, "neighbours": {"Mg": "4 Pt (1 at 2.67, 1 at 2.81 and 2 at 2.89 Å), 5 Mg (1 at 2.95, 2 at 3.00 and 2 at 3.24 Å) and 4 Zn (2 at 3.03 and 2 at 3.04 Å)", "Pt": "2 Zn at 2.53 Å and 8 Mg (2 at 2.67, 2 at 2.81 and 4 at 2.89 Å)", "Zn": "2 Zn at 2.48 Å, 2 Pt at 2.53 Å and 8 Mg (4 at 3.03 and 4 at 3.04 Å) [icosahedron]"}, "shortest_distances_of_other_pairs_Å": {"Pt–Pt": 3.43}, "lowest_mixture_of_other_formulas": [{"formula": "Mg2Pt", "space_group": "I4/mcm", "share_of_atoms": 0.5, "formation_energy_eV_per_atom": -0.739, "structure_is_from": "the Materials Project"}, {"formula": "Mg2PtZn3", "space_group": "R-3m", "share_of_atoms": 0.5, "formation_energy_eV_per_atom": -0.485, "structure_is_from": "Alexandria"}], "energy_above_that_mixture_meV_per_atom": -4}, "structure": {"cell": {"a": 8.077, "b": 6.776, "c": 4.951}, "sites": [["Mg", "8g", 0.1827, 0.3463, 0.25], ["Pt", "4c", 0, 0.6752, 0.25], ["Zn", "4a", 0, 0, 0]], "relaxed_in": "r²SCAN", "before_relaxation": {"source": "a guess, made by putting other elements into another crystal's structure, and relaxing or resizing it with learned potentials", "space_group": "Cmcm", "cell": {"a": 8.07, "b": 6.801, "c": 4.929}, "sites": [["Mg", "8g", 0.1835, 0.3469, 0.25], ["Pt", "4c", 0, 0.6745, 0.25], ["Zn", "4a", 0, 0, 0]]}}, "notes_on_the_results": {"notes": ["Learned potentials relaxed some other structures of this formula and put them higher, and DFT didn't calculate them. The nearest is in space group Fm-3m, and is estimated to lie about 65 meV per atom higher.", "The relaxed crystal is itself among the listed phases, one built by analogy with a form of Mg₂RhZn.", "No lower state came from starting with parallel or opposed spins."]}, "run_times": {"relaxation_and_ground_state": ["The learned potential PET-MAD, first guess at the structure, which DFT may not use (8 atoms): 15 s on 4 vCPUs (AMD EPYC).", "Our DFT code, r²SCAN single point, 8 runs (8 atoms): from 9 s (240 k-points, light settings) to 21 s (240 k-points, spin-polarised, light settings) on 4 vCPUs (AMD EPYC), summing to 2.0 min.", "Our DFT code, r²SCAN single point, 4 runs (16 atoms, spin-polarised, light settings): from 9 s to 12 s (both of those: 144 k-points) on 16 vCPUs, summing to 40 s.", "Our DFT code, r²SCAN relaxation, 2 runs (8 atoms, 4 steps): 8 s (288 k-points) and 11 s (600 k-points) on 16 vCPUs (AMD EPYC).", "Our DFT code, r²SCAN single point with band energies (8 atoms, 336 k-points, bands at 275 k-points): 9 s on 16 vCPUs (AMD EPYC).", "Our DFT code, r²SCAN single point with density of states (8 atoms, 216 k-points, 1,728-point k-mesh for the density of states): 9 s on 16 vCPUs (AMD EPYC).", "Our DFT code, r²SCAN+SOC single point with density of states (8 atoms, 216 k-points, 1,728-point k-mesh for the density of states): 27 s on 16 vCPUs (AMD EPYC).", "Together these used 37 vCPU-minutes."]}}